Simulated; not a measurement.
{"formula": "V2Co3Rh3", "space_group": "Pmmm", "property": "electric field gradients and quadrupole couplings", "method": {"name": "r²SCAN", "program": "dft", "known_error": "In our tests on 74 crystals, none a known magnet or with a U, 83 quadrupole couplings lay typically 10% from the measured ones, but small ones can be far off, and in four salts with nearly degenerate d orbitals Fe's Mössbauer splittings were mostly 1.6 to 3 times too large."}, "notes": ["The gradients are for atoms at rest. Vzz is the tensor's principal value of largest size. A coupling is the size of eQVzz/h, for the isotope's tabulated quadrupole moment Q (Stone, IAEA, INDC(NDS)-0833, 2021). A site's number counts its element's sites in the structure's order.", "The gradients are those of the magnetic state, whose order, uneven filling of the orbitals or slight distortion can give a site a gradient or an asymmetry that the structure's symmetry forbids. Where it makes a site's atoms differ, the largest is given. An NQR line leaves out the hyperfine field of that order, which would split it.", "The remaining notes are on the crystal's structure and ground state.", "r²SCAN puts the magnetic metals Cr, Fe and Co too low in energy beside many of their compounds, so one that has been made can seem unstable, most of all where that element is among its competing phases.", "r²SCAN can give a metal moments that are too large, or that the real one lacks, and can choose the wrong order."], "caution": "Some of these results are doubtful; see the notes after them.", "structure": {"cell": {"a": 3.598, "b": 3.683, "c": 7.537}, "sites": [["V", "2q", 0, 0, 0.2453], ["Co", "1b", 0.5, 0, 0], ["Co", "1e", 0, 0.5, 0], ["Co", "1g", 0, 0.5, 0.5], ["Rh", "1d", 0.5, 0, 0.5], ["Rh", "2t", 0.5, 0.5, 0.2415]], "relaxed_in": "r²SCAN", "starting_structure": "a calculated one from the Alexandria database"}, "values": {"sites": {"V": {"Vzz_1e21_V_per_m2": 0.48, "asymmetry": 0.02, "Vzz_axis": "along c", "isotope": "51V", "quadrupole_coupling_size_MHz": 0.602, "highest_NQR_line_MHz": 0.129}, "Co1": {"Vzz_1e21_V_per_m2": 3.69, "asymmetry": 0.77, "isotope": "59Co", "quadrupole_coupling_size_MHz": 37.4, "highest_NQR_line_MHz": 7.51}, "Co2": {"Vzz_1e21_V_per_m2": 2.98, "asymmetry": 0.19, "isotope": "59Co", "quadrupole_coupling_size_MHz": 30.3, "highest_NQR_line_MHz": 6.46}, "Co3": {"Vzz_1e21_V_per_m2": 2.66, "asymmetry": 0.3, "isotope": "59Co", "quadrupole_coupling_size_MHz": 27.0, "highest_NQR_line_MHz": 5.74}, "Rh1": {"Vzz_1e21_V_per_m2": 3.6, "asymmetry": 0.88}, "Rh2": {"Vzz_1e21_V_per_m2": -5.5, "asymmetry": 0.35}}}, "ground_state": {"method": "r²SCAN", "program": "dft", "energy_above_hull_meV_per_atom": 38, "magnetic_order": "ferrimagnetic"}, "notes_on_the_results": {"notes": ["By Löwdin's projections, V's d orbitals hold 3.85 electrons, and dxy + dx²−y² − (dxz + dyz)/2 − dz² is 0.00, with z along the axis of Vzz. These counts move charge from anions to cations, so they compare only between sites with like neighbours, and to about 0.03 electron. A positive imbalance makes Vzz more positive, but uneven p orbitals, which aren't counted, often outweigh it.", "At Co1, Co2, Co3, Rh1 and Rh2, a coarser mesh of k-points may change the gradient by up to a quarter, or by 0.04 × 10²¹ V/m² where it is small.", "Where the asymmetry is near 1, Vzz's sign and axis say little."]}, "run_times": {"this_property": ["r²SCAN single point with electric field gradients, 2 runs (8 atoms, spin-polarised): 1.9 min (1,890 k-points) and 3.0 min (4,046 k-points) on 16 vCPUs (AMD EPYC).", "r²SCAN single point (8 atoms, 900 k-points, spin-polarised): 65 s on 16 vCPUs (AMD EPYC).", "Together these used 96 vCPU-minutes."]}}